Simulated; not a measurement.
{"formula": "In4Sn3O12", "space_group": "P1", "property": "point defect", "of": {"defect": "Sn on In's site", "site": ["In", "1a", 0.5343, 0.2897, 0.18]}, "method": {"name": "HSE06 supercell at one k-point, with the atoms held where r²SCAN left them after a search in PBEsol, and corrected for its size", "program": "VASP 6.6.1, with our DFT code for the band gap and the permittivities, and pydefect 0.10.1 for the correction", "known_error": "This sort of defect wasn't checked systematically, but donors' levels deeper than 0.1 eV were 0.3 eV from measured ones on average, and anion vacancies' 0.5 eV."}, "notes": ["Only the nearest neighbours are listed, so longer bonds may be left out.", "The remaining notes are on the crystal's structure and ground state.", "The gap of an oxide of Zn, Cd, In or tetravalent Sn in r²SCAN is often half the real one."], "caution": "Some of these results are doubtful; see the notes after them.", "values": {"host_band_gap_eV": 2.75, "stable_charges": [1, 0], "further_charges_may_be_stable": true, "transition_levels": [{"charges": "+1/0", "above_valence_band_eV": 2.75, "below_conduction_band_eV": 0.0, "kind": "shallow donor"}]}, "structure": {"cell": {"a": 6.184, "b": 6.242, "c": 6.273, "alpha": 99.47, "beta": 99.46, "gamma": 99.46}, "sites": [["In", "1a", 0, 0, 0], ["In", "1a", 0.0924, 0.5525, 0.2547], ["In", "1a", 0.5343, 0.2897, 0.18], ["In", "1a", 0.7058, 0.8153, 0.4666], ["Sn", "1a", 0.2558, 0.0831, 0.5444], ["Sn", "1a", 0.3968, 0.6902, 0.8627], ["Sn", "1a", 0.7922, 0.3746, 0.7243], ["O", "1a", 0.0781, 0.5859, 0.9063], ["O", "1a", 0.2159, 0.2647, 0.294], ["O", "1a", 0.3022, 0.7595, 0.5544], ["O", "1a", 0.3403, 0.0032, 0.9568], ["O", "1a", 0.4521, 0.373, 0.7511], ["O", "1a", 0.478, 0.6252, 0.1739], ["O", "1a", 0.574, 0.105, 0.4609], ["O", "1a", 0.7147, 0.7684, 0.8058], ["O", "1a", 0.8106, 0.2736, 0.0248], ["O", "1a", 0.8144, 0.4975, 0.4479], ["O", "1a", 0.9856, 0.1179, 0.6822], ["O", "1a", 0.9841, 0.8667, 0.2874]], "relaxed_in": "r²SCAN", "starting_structure": "a calculated one from the Materials Project"}, "ground_state": {"method": "r²SCAN", "program": "our DFT code", "energy_above_hull_meV_per_atom": 40, "magnetic_order": "none"}, "notes_on_the_results": {"notes": ["Charges from +1 to −1 were calculated, in a supercell of 76 atoms whose images lie 9.5 Å apart. There, at one mean-value k-point, away from Γ, VASP relaxed ten defect structures with PBEsol, and then, with r²SCAN, the best at each charge that the defect held. A relaxation stops, often at its first step in the second functional, once it is predicted to gain under 4 meV more in the first or 8 meV in the second, and that gain is counted. One that runs out of steps may have up to 50 meV left. The size correction (after Kumagai and Oba) uses a static permittivity of 15.9 to 19.7 by axis. Of three sites it is on the one that is lowest at a charge of +1, by 0.02 and 0.04 eV in PBEsol. Its other charges were started only there, and on another site its levels may differ. Of the four sites that In has, only three were calculated.", "VASP then ran HSE06 on two of the defect's structures and on the perfect cell, with the atoms held. Those are the states that were stable in r²SCAN or might become so, and the hybrid hasn't tested any other charge. The valence-band top is the perfect cell's highest level, moved by r²SCAN's step from its k-point to the true top, and the gap of 2.7 eV is HSE06's by our DFT code. These values leave out spin–orbit coupling, which hardly changes the ground state's gap.", "As the Fermi level rises through the gap, the defect's charge goes from +1 to 0. (+1/0) is shallow: no deeper state of its electron was found, and a hydrogen-like model with a calculated band mass of 0.2 free-electron masses binds it by under 0.01 eV. No negative state was found to be stable in the gap.", "Counting from the valence-band top, the study from r²SCAN's energies, in the same gap, has (+1/0) shallow, under 0.01 eV from the conduction-band bottom by a hydrogen-like model.", "At a charge of +1, it has 6 O at 2.04 to 2.16 Å, where In had 6 O at 2.11 to 2.26 Å.", "In HSE06 some of the charge is in a band at a charge of 0, so that state is left out.", "At a charge of −1 the extra electrons spread widely from each of the search's usual starting structures that settled in PBEsol, whose conduction band lies too low. So four distorted starting structures were relaxed again at a k-point where that band lies 0.91 eV higher. None gave a settled structure with those electrons localised in the gap. A DX centre isn't ruled out.", "These further numbers aren't settled. A state at a charge of 0 isn't counted, since some of the charge is in a band. If it is counted, then by HSE06's own states, at +1 and 0, (+1/0) lies 0.84 eV inside the conduction band. The energy of so spread an electron depends on the cell. At its one k-point, the perfect crystal's lowest empty level lies 1.13 eV above the conduction-band bottom, and the electron gains up to 0.14 eV by exchange with itself.", "A shallow level's depth isn't the hybrid's own, since the model takes its mass and permittivity from the study in r²SCAN. HSE06 often makes so wide a gap too narrow, by a few tenths of an eV or, in the widest, by over 2 eV, so levels may lie further from one edge or both than is given, and one just inside the true gap may be missed.", "Another form of this crystal is 1 meV per atom lower, so this one may be unstable to a distortion that this supercell can't hold."]}, "run_times": {"this_property": ["Our DFT code, r²SCAN single point (19 atoms, 48 k-points): 17 s on 4 vCPUs (AMD EPYC).", "Our DFT code, HSE06 single point with band energies (19 atoms, 48 k-points, bands at 1 k-point): 2.6 min on 16 vCPUs (AMD EPYC).", "Our DFT code, r²SCAN single point with band energies (19 atoms, 100 k-points, bands at 4 k-points): 13 s on 16 vCPUs (AMD EPYC).", "Our DFT code, r²SCAN DFPT Γ-point phonons, permittivity and Born charges with their ground state (19 atoms, 75 k-points, further k-points of its own for the field's response): 5.1 min on 16 vCPUs (AMD EPYC).", "pydefect, finite-size charge corrections, 11 runs: 2 to 3 s each on 4 vCPUs, summing to 23 s.", "Its runs, timed or not, include those on the perfect crystal, and the semilocal search for the defect's structures."]}}